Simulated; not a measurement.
{"formula": "MgTe", "space_group": "P4/nmm", "property": "relaxed structure and formation energy", "method": {"name": "r²SCAN+rVV10", "program": "our DFT code", "known_error": "On layered crystals in our tests, it missed measured formation enthalpies by 0.08 eV per atom and volumes by 1.9% on average. Its competing phases and elements may have used any of our builds. Put on one zero, their energies agreed within 0.13 meV per atom in nine of ten, but about one magnetic run in fifty ended in another state."}, "notes": ["The values with spin–orbit coupling rest on a further run, with no atom moved. All the others leave it out.", "The hull is built from a list of measured and predicted phases of these elements, in the same method. Most of those were relaxed by a learned potential and then loosely by DFT, which in a few left the potential's cell as it was.", "The formation energy is relative to hcp Mg and trigonal Te.", "The gap in r²SCAN+rVV10 is typically 20 to 30% too narrow, by our tests.", "With spin–orbit coupling a gap in r²SCAN+rVV10 is usually too narrow, so it needn't be nearer the real one than the gap without."], "values": {"formation_energy_eV_per_atom": -0.933, "energy_above_hull_meV_per_atom": 96, "cohesive_energy_eV_per_atom": 3.09, "band_gap_eV": 2.34, "gap_is_direct": true, "least_direct_gap_eV": 2.34, "density_g_per_cm3": 4.01, "volume_Å3_per_atom": 31.42, "magnetic_order": "none", "formation_energy_with_spin_orbit_eV_per_atom": -0.924, "band_gap_with_spin_orbit_eV": 2.16, "least_direct_gap_with_spin_orbit_eV": 2.16, "dimensions_of_bonding": 2, "is_polar": false, "nearest_neighbours_Å": {"Mg–Te": 2.83}, "neighbours": {"Mg": "4 Te at 2.83 Å [MgTe₄ tetrahedron, angles 107 to 115°]", "Te": "4 Mg at 2.83 Å"}, "shortest_distances_of_other_pairs_Å": {"Mg–Mg": 3.38}, "lowest_mixture_of_other_formulas": [{"formula": "MgTe2", "space_group": "Pa-3", "share_of_atoms": 0.75, "formation_energy_eV_per_atom": -0.716, "structure_is_from": "the Materials Project"}, {"formula": "Mg", "share_of_atoms": 0.25}], "energy_above_that_mixture_meV_per_atom": -396}, "measured": ["Measured on MgTe (zincblende, F-43m): band gap 3.4 eV (direct, low temperature).", "Measured on MgTe (F-43m): band gap 3.6 eV.", "Measured on MgTe (phase not stated): band gap 3.5 eV (approximate value).", "Measured on MgTe (phase not stated): band gap 3.49 eV.", "Measured on MgTe (phase not stated): cohesive energy 132 kcal/mol (four-coordinate structure).", "Measured on MgTe (phase not stated): cohesive energy 2.86 eV per atom (heats of formation).", "Measured on MgTe (wurtzite, P63mc): density 3.85 g/cm³.", "Measured on MgTe (phase not stated): density 3.86 g/cm³ (hexagonal).", "Measured on MgTe (phase not stated): formation enthalpy -209.3 kJ/mol (298.15 K).", "Measured on MgTe (wurtzite, P63mc): formation enthalpy -209.2 kJ/mol (298 K).", "Measured on MgTe (P63mc): formation enthalpy -208 kJ/mol (powder, tabulated experimental enthalpy).", "Measured on MgTe (P63mc): volume 32.42 Å³/atom (diffraction).", "Measured on MgTe (P63mc): volume 33.00 Å³/atom (diffraction)."], "structure": {"origin_choice": 2, "cell": {"a": 4.774, "c": 5.514}, "sites": [["Mg", "2a", 0.75, 0.25, 0], ["Te", "2c", 0.25, 0.25, 0.2755]], "relaxed_in": "r²SCAN+rVV10", "before_relaxation": {"source": "a calculated one from the Alexandria database", "space_group": "P4/nmm", "origin_choice": 2, "cell": {"a": 4.73, "c": 6.468}, "sites": [["Mg", "2a", 0.75, 0.25, 0], ["Te", "2c", 0.25, 0.25, 0.2466]]}}, "repeats": [{"of": "relaxation and ground state", "report": ["VASP relaxed MgTe again in r²SCAN+rVV10, from our DFT code's structure but with its own starting spins, with VASP's own PAW files and energies of the elements. Our DFT code's values are in brackets.", "It has space group P4/nmm, with a = 4.765 Å (4.774 Å), c = 5.557 Å (5.514 Å), and no atom shifted by more than 0.005 Å within the cell.", "Formation energy: −0.931 eV per atom (−0.933).", "Volume: 31.54 Å³ per atom (31.42).", "Gap: 2.33 eV (2.34)."], "run_times": {"this_calculation": ["The learned potential PET-OMat, finite-difference Hessian to precondition DFT's relaxation, 2 runs (4 atoms): 6 to 7 s each on 4 vCPUs (AMD EPYC)."]}}], "notes_on_the_results": {"notes": ["DFT reaches this structure both by itself and after a learned potential has taken the relaxation's first steps. No distortion of lower symmetry was looked for, except any that an order of spins or orbitals brings, so the crystal may be unstable against one.", "Through its 4 Te, Mg shares edges with 4 Mg, and corners with 4 Mg (Mg–Te–Mg 115°).", "The strongest bonds, judged by their lengths, form layers, and the shortest contact between those is Te–Te at 4.19 Å.", "The crystal lies 96 meV per atom above another structure of this formula, a measured one (COD 1538744) in space group P6_3mc. That structure has a formation energy of −1.029 eV per atom and 33.2 Å³ per atom, and is listed with 4 atoms in its primitive cell. On its own mesh of k-points, that structure's gap is 3.2 eV in r²SCAN+rVV10.", "No moments survive from a start with parallel spins.", "The band gap is direct, at Γ."]}, "run_times": {"relaxation_and_ground_state": ["The learned potential PET-MAD, first guess at the structure, which DFT may not use (4 atoms): 11 s on 4 vCPUs (AMD EPYC).", "Our DFT code, r²SCAN+rVV10 single point, 3 runs (4 atoms): from 10 s (48 k-points) to 12 s (64 k-points, spin-polarised) on 4 vCPUs (Intel Xeon), summing to 34 s.", "Our DFT code, r²SCAN+rVV10 relaxation, 4 runs (4 atoms): from 12 s (288 k-points, 2 steps) to 24 s (64 k-points, 7 steps) on 4 vCPUs (Intel Xeon), summing to 73 s.", "Our DFT code, r²SCAN+rVV10 single point with band energies, 2 runs (4 atoms, 64 k-points): 13 s (bands at 12 k-points) and 16 s (bands at 68 k-points) on 4 vCPUs (Intel Xeon).", "Our DFT code, r²SCAN+rVV10+SOC single point with band energies (4 atoms, 48 k-points, bands at 11 k-points): 19 s on 4 vCPUs (Intel Xeon).", "Our DFT code, r²SCAN+rVV10+SOC single point with band energies (4 atoms, 48 k-points, with a search for the band edges over many further k-points): 4 s on 16 vCPUs (AMD EPYC).", "Together these used 12 vCPU-minutes."]}}